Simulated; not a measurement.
{"formula": "Sr2ZnWO6", "space_group": "P2_1/c", "property": "infrared spectrum", "method": {"name": "r²SCAN, from the harmonic vibrations at Γ and the Born charges", "program": "dft", "known_error": "In our tests of r²SCAN on 200 measured infrared and Raman lines of 41 crystals, half of the frequencies were within 1.6% and nine in ten within 7%, soft ones worst, but no intensity was compared with a measurement."}, "notes": ["By symmetry, the optical modes are 12Ag + 12Bg, seen in Raman spectra alone; and 17Au + 16Bu, seen in infrared spectra alone.", "Only a few kinds of bond are examined in naming a mode's motion, so it may also stretch others.", "The lines are at their harmonic, transverse frequencies. Stability away from Γ wasn't calculated. Intensities are areas, averaged over directions and for a mole of the formula as it's written. A relative one has the largest as 100, and is null where symmetry forbids the line. Brackets give the direction of the field that is absorbed. Only the main shares of the kinetic energy are given.", "The values leave out spin–orbit coupling.", "The remaining notes are on the crystal's structure and ground state.", "In a wide-gap oxide of Ti, V, Nb, Ta, Mo or W, the gap in r²SCAN is typically 0 to 15% below the measured edge of absorption, by our tests.", "With spin–orbit coupling a gap in r²SCAN is usually too narrow, so it needn't be nearer the real one than the gap without."], "caution": "Some of these results are doubtful; see the notes after them.", "structure": {"cell": {"a": 5.627, "b": 5.607, "c": 9.713, "beta": 125.35}, "sites": [["Sr", "4e", 0.2524, 0.017, 0.7495], ["Zn", "2a", 0, 0, 0], ["W", "2d", 0.5, 0, 0.5], ["O", "4e", 0.2077, 0.0063, 0.2609], ["O", "4e", 0.2666, 0.7173, 0.0273], ["O", "4e", 0.3125, 0.2373, 0.0279]], "relaxed_in": "r²SCAN", "starting_structure": "a measured one from the Crystallography Open Database"}, "values": {"infrared_active_lines": 33, "strongest_line_cm-1": 600, "its_intensity_km_per_mol": 1211, "total_intensity_km_per_mol": 10266, "highest_polar_longitudinal_frequency_cm-1": 749, "lines": [{"frequency_cm-1": 69, "symmetry": "Ag", "relative_intensity": null, "raman_active": true, "kinetic_energy": "Sr 53%, O 47%"}, {"frequency_cm-1": 78, "symmetry": "Bg", "relative_intensity": null, "raman_active": true, "kinetic_energy": "O 90%"}, {"frequency_cm-1": 82, "symmetry": "Au (∥ b)", "relative_intensity": 0, "raman_active": false, "kinetic_energy": "Sr 48%, W 38%"}, {"frequency_cm-1": 84, "symmetry": "Bu (⊥ b)", "relative_intensity": 0, "raman_active": false, "kinetic_energy": "Sr 54%, W 40%"}, {"frequency_cm-1": 96, "symmetry": "Bg", "relative_intensity": null, "raman_active": true, "kinetic_energy": "O 89%"}, {"frequency_cm-1": 100, "symmetry": "Au (∥ b)", "relative_intensity": 1, "raman_active": false, "kinetic_energy": "Sr 85%"}, {"frequency_cm-1": 108, "symmetry": "Ag", "relative_intensity": null, "raman_active": true, "kinetic_energy": "Sr 54%, O 46%"}, {"frequency_cm-1": 115, "symmetry": "Bg", "relative_intensity": null, "raman_active": true, "kinetic_energy": "Sr 92%"}, {"frequency_cm-1": 117, "symmetry": "Bu (⊥ b)", "relative_intensity": 2, "raman_active": false, "kinetic_energy": "Zn 41%, Sr 27%, W 20%"}, {"frequency_cm-1": 122, "symmetry": "Au (∥ b)", "relative_intensity": 9, "raman_active": false, "kinetic_energy": "Zn 35%, W 33%, Sr 23%"}, {"frequency_cm-1": 126, "symmetry": "Au (∥ b)", "relative_intensity": 9, "raman_active": false, "kinetic_energy": "W 37%, Zn 36%, Sr 19%"}, {"frequency_cm-1": 136, "symmetry": "Au (∥ b)", "relative_intensity": 18, "raman_active": false, "kinetic_energy": "Sr 55%, Zn 21%"}, {"frequency_cm-1": 137, "symmetry": "Bu (⊥ b)", "relative_intensity": 26, "raman_active": false, "kinetic_energy": "Sr 63%, W 17%, O 16%"}, {"frequency_cm-1": 138, "symmetry": "Ag", "relative_intensity": null, "raman_active": true, "kinetic_energy": "Sr 99%"}, {"frequency_cm-1": 140, "symmetry": "Bg", "relative_intensity": null, "raman_active": true, "kinetic_energy": "Sr 92%"}, {"frequency_cm-1": 149, "symmetry": "Bu (⊥ b)", "relative_intensity": 9, "raman_active": false, "kinetic_energy": "Sr 62%, W 17%"}, {"frequency_cm-1": 159, "symmetry": "Ag", "relative_intensity": null, "raman_active": true, "kinetic_energy": "Sr 83%, O 17%"}, {"frequency_cm-1": 171, "symmetry": "Bg", "relative_intensity": null, "raman_active": true, "kinetic_energy": "Sr 85%"}, {"frequency_cm-1": 171, "symmetry": "Au (∥ b)", "relative_intensity": 53, "raman_active": false, "kinetic_energy": "Zn 71%, O 20%"}, {"frequency_cm-1": 176, "symmetry": "Bu (⊥ b)", "relative_intensity": 68, "raman_active": false, "kinetic_energy": "Zn 72%, O 23%"}, {"frequency_cm-1": 178, "symmetry": "Bu (⊥ b)", "relative_intensity": 62, "raman_active": false, "kinetic_energy": "Zn 73%, O 23%"}, {"frequency_cm-1": 186, "symmetry": "Bu (⊥ b)", "relative_intensity": 7, "raman_active": false, "kinetic_energy": "Zn 47%, O 27%"}, {"frequency_cm-1": 187, "symmetry": "Au (∥ b)", "relative_intensity": 6, "raman_active": false, "kinetic_energy": "Zn 59%, W 23%, O 17%"}, {"frequency_cm-1": 197, "symmetry": "Au (∥ b)", "relative_intensity": 0, "raman_active": false, "kinetic_energy": "Zn 38%, O 38%"}, {"frequency_cm-1": 199, "symmetry": "Ag", "relative_intensity": null, "raman_active": true, "kinetic_energy": "O 90%"}, {"frequency_cm-1": 225, "symmetry": "Ag", "relative_intensity": null, "raman_active": true, "kinetic_energy": "O 99%"}, {"frequency_cm-1": 234, "symmetry": "Au (∥ b)", "relative_intensity": 0, "raman_active": false, "kinetic_energy": "O 93%"}, {"frequency_cm-1": 243, "symmetry": "Bu (⊥ b)", "relative_intensity": 0, "raman_active": false, "kinetic_energy": "O 91%"}, {"frequency_cm-1": 247, "symmetry": "Au (∥ b)", "relative_intensity": 0, "raman_active": false, "kinetic_energy": "O 82%"}, {"frequency_cm-1": 259, "symmetry": "Bg", "relative_intensity": null, "raman_active": true, "kinetic_energy": "O 92%"}, {"frequency_cm-1": 268, "symmetry": "Bu (⊥ b)", "relative_intensity": 4, "raman_active": false, "kinetic_energy": "O 87%"}, {"frequency_cm-1": 279, "symmetry": "Au (∥ b)", "relative_intensity": 2, "raman_active": false, "kinetic_energy": "O 82%"}, {"frequency_cm-1": 291, "symmetry": "Bu (⊥ b)", "relative_intensity": 31, "raman_active": false, "kinetic_energy": "O 72%, W 21%"}, {"frequency_cm-1": 292, "symmetry": "Au (∥ b)", "relative_intensity": 80, "raman_active": false, "kinetic_energy": "O 52%, W 41%"}, {"frequency_cm-1": 304, "symmetry": "Bu (⊥ b)", "relative_intensity": 62, "raman_active": false, "kinetic_energy": "O 71%, W 25%"}, {"frequency_cm-1": 311, "symmetry": "Bu (⊥ b)", "relative_intensity": 99, "raman_active": false, "kinetic_energy": "O 65%, W 29%"}, {"frequency_cm-1": 366, "symmetry": "Bu (⊥ b)", "relative_intensity": 0, "raman_active": false, "kinetic_energy": "O 74%, W 16%"}, {"frequency_cm-1": 380, "symmetry": "Au (∥ b)", "relative_intensity": 1, "raman_active": false, "kinetic_energy": "O 79%"}, {"frequency_cm-1": 387, "symmetry": "Ag", "relative_intensity": null, "raman_active": true, "kinetic_energy": "O 100%"}, {"frequency_cm-1": 408, "symmetry": "Bg", "relative_intensity": null, "raman_active": true, "kinetic_energy": "O 100%"}, {"frequency_cm-1": 435, "symmetry": "Au (∥ b)", "relative_intensity": 0, "raman_active": false, "kinetic_energy": "O 90%"}, {"frequency_cm-1": 436, "symmetry": "Bg", "relative_intensity": null, "raman_active": true, "kinetic_energy": "O 100%"}, {"frequency_cm-1": 445, "symmetry": "Ag", "relative_intensity": null, "raman_active": true, "kinetic_energy": "O 100%"}, {"frequency_cm-1": 451, "symmetry": "Ag", "relative_intensity": null, "raman_active": true, "kinetic_energy": "O 100%"}, {"frequency_cm-1": 472, "symmetry": "Bg", "relative_intensity": null, "raman_active": true, "kinetic_energy": "O 100%"}, {"frequency_cm-1": 569, "symmetry": "Ag", "relative_intensity": null, "raman_active": true, "kinetic_energy": "O 100%", "motion": "stretches W–O"}, {"frequency_cm-1": 571, "symmetry": "Bg", "relative_intensity": null, "raman_active": true, "kinetic_energy": "O 100%", "motion": "stretches W–O"}, {"frequency_cm-1": 574, "symmetry": "Ag", "relative_intensity": null, "raman_active": true, "kinetic_energy": "O 100%", "motion": "stretches W–O"}, {"frequency_cm-1": 592, "symmetry": "Bu (⊥ b)", "relative_intensity": 0, "raman_active": false, "kinetic_energy": "O 95%", "motion": "stretches W–O"}, {"frequency_cm-1": 600, "symmetry": "Au (∥ b)", "relative_intensity": 100, "raman_active": false, "kinetic_energy": "O 97%", "motion": "stretches W–O"}, {"frequency_cm-1": 604, "symmetry": "Au (∥ b)", "relative_intensity": 0, "raman_active": false, "kinetic_energy": "O 95%", "motion": "stretches W–O"}, {"frequency_cm-1": 607, "symmetry": "Bu (⊥ b)", "relative_intensity": 100, "raman_active": false, "kinetic_energy": "O 97%", "motion": "stretches W–O"}, {"frequency_cm-1": 614, "symmetry": "Bu (⊥ b)", "relative_intensity": 94, "raman_active": false, "kinetic_energy": "O 97%", "motion": "stretches W–O"}, {"frequency_cm-1": 618, "symmetry": "Au (∥ b)", "relative_intensity": 0, "raman_active": false, "kinetic_energy": "O 92%", "motion": "stretches W–O"}, {"frequency_cm-1": 740, "symmetry": "Bg", "relative_intensity": null, "raman_active": true, "kinetic_energy": "O 99%", "motion": "stretches W–O"}, {"frequency_cm-1": 817, "symmetry": "Bg", "relative_intensity": null, "raman_active": true, "kinetic_energy": "O 100%", "motion": "stretches W–O"}, {"frequency_cm-1": 840, "symmetry": "Ag", "relative_intensity": null, "raman_active": true, "kinetic_energy": "O 100%", "motion": "stretches W–O"}]}, "measured": ["The measured highest Raman-active phonon that isn't an LO mode is 855 cm⁻¹, by Raman scattering, on a powder (Andrews et al., Dalton Transactions, 2015).", "A measured frequency includes anharmonicity, which a harmonic one leaves out, and a mode that the measurement doesn't see can lie higher."], "ground_state": {"method": "r²SCAN", "program": "dft", "energy_above_hull_meV_per_atom": 0, "magnetic_order": "none"}, "notes_on_the_results": {"notes": ["The second strongest line, at 607 cm⁻¹, is 100% as strong as the strongest, so a small error could make them change places.", "The Born charges, as means over directions and each element's atoms, are 2.55 for Sr, 3.07 for Zn, 7.23 for W and −2.57 for O. A line's dipole needn't follow from the mean Born charges, since their principal values run from −4.15 to −1.74 for O."]}, "run_times": {"this_property": ["r²SCAN DFPT Γ-point phonons, permittivity and Born charges with their ground state (20 atoms, 36 k-points, further k-points of its own for the field's response): 29 s on 16 vCPUs (AMD EPYC)."]}}